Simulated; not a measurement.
{"material": "amorphous Bi₅₅Al₂₃Nb₂₂ oxide", "family": "optical oxide films and glasses", "design": {"base": "Bi", "second": "Nb", "second_percent": 22, "third": "Al", "third_percent": 23, "fourth": null, "fourth_percent": 0}, "nominal_atomic_percent": {"Al": 8.46, "Bi": 20.22, "Nb": 8.09, "O": 63.24}, "method": "One cell of this glass, which learned potentials quenched from the melt and DFT then relaxed. One cell's values scatter about the glass's. Springs kept the hot anions from pairing. So fast a quench leaves more disorder than a real glass has, and the composition may really crystallise or unmix. VASP then calculated the cells in r²SCAN+rVV10 at one k-point, without spin. A cell counts as relaxed if no force is over 0.15 eV/Å. A learned potential proposes how the ions follow a strain or a field, and directions in which it slides are pinned. That can leave one cell's modulus a fifth too high. The moduli are Voigt's averages, an upper bound. Neighbours are counted within 1.32 times the cation's usual distance to its three nearest anions, and their means are over the cations. The mean bond length averages each kind of bond's median. The formation energy is from the elements' crystals and molecules, whose runs had their own cutoff and k-meshes, with no correction. The electrons' responses are plain r²SCAN's. ε∞ and the Born charges are from our DFT code, by perturbation theory on a 3×3×3 mesh, and the ions' part of κ from its r²SCAN+rVV10 forces at one k-point. For the charges and the ions' part, our DFT code first relaxed each cell's atoms and volume again, in r²SCAN+rVV10. ε∞, the other values and any relaxed structure shown are of the cells as VASP had relaxed them. The spectrum is VASP's, of independent electrons on a 2×2×2 mesh, with the empty bands raised by HSE06's shift. Tauc's line is fitted where α is 30,000 to 200,000 per cm, and no gap is given where it ends well below the cells' lowest transitions. The index is at 633 nm, from our DFT code's ε∞, with that spectrum's dispersion.", "check_against_measurements": {"summary": "Against measurements on dense films and bulk glasses of oxides and oxynitrides, this method's mean error, and its root-mean-square error in a change, were: density 1% low and 5% (45 cases); Young's modulus 18% low and 21% (29 cases); index 1% high and 3% (34 cases); dielectric constant κ 3% low and 37% (76 cases); Tauc gap 13% low and 23% (31 cases, and 1 with no value). Over amorphous materials of all sorts, they were 1% high and 2% for 50 bond lengths, and 1% high and 13% for 53 coordination numbers. No formation energy or thermal conductivity was compared. Those cases had ε∞, the Born charges and the forces from VASP, so the index and κ with our DFT code's haven't been compared with measurements.", "properties": {"density": {"bar": "met", "least_change_taken_as_resolved": "12%"}, "Young's modulus": {"bar": "missed, with an error in a change of 21% (23% among films), against a bar of 11% and 64% for predicting no change", "least_change_taken_as_resolved": "26%"}, "refractive index": {"bar": "missed, with an error in a change of 4.1% among films, against a bar of 3.5% and 19% for predicting no change", "least_change_taken_as_resolved": "7%"}, "dielectric constant κ": {"bar": "missed, with an error in a change of 37% (45% among films), against a bar of 15% and 90% for predicting no change", "least_change_taken_as_resolved": "57%"}, "Tauc gap": {"bar": "missed, with an error in a change of 23%, against a bar of 9% and 39% for predicting no change", "least_change_taken_as_resolved": "26%"}, "mean bond length": {"bar": "missed, with an error in a change of 2.7% among films, against a bar of 2% and 22% for predicting no change", "least_change_taken_as_resolved": "4%"}, "mean coordination number": {"bar": "missed, with an error in a change of 13% (15% among films), against a bar of 10% and 69% for predicting no change", "least_change_taken_as_resolved": "17%"}}}, "atoms_in_the_cell": {"Al": 8, "Bi": 20, "Nb": 8, "O": 62}, "density_g_per_cm3": 6.739, "youngs_modulus_gpa": 63.862, "mean_coordination": 5.194, "mean_bond_length_angstrom": 2.118, "formation_energy_ev_per_atom": -2.149, "static_dielectric_constant": 34.798, "refractive_index": 2.232, "tauc_gap_ev": 3.517, "bulk_modulus_gpa": 49.511, "shear_modulus_gpa": 24.848, "electronic_dielectric_constant": 4.689, "hse06_gap_between_levels_at_gamma_ev": 3.64, "failures": [], "structure_from_the_learned_potential": {"cubic_cell_side_angstrom": 11.565, "positions_angstrom": {"Al": [[5.588, 9.66, 2.686], [10.013, 7.843, 10.032], [1.371, 0.865, 1.319], [3.026, 4.929, 8.508], [10.008, 2.326, 8.971], [5.346, 3.602, 10.325], [0.503, 3.188, 7.407], [5.796, 0.796, 4.117]], "Bi": [[1.34, 3.263, 10.748], [2.92, 6.88, 2.409], [2.289, 7.986, 6.69], [2.675, 1.878, 4.702], [9.722, 2.569, 0.792], [0.282, 5.402, 4.456], [8.33, 7.444, 3.317], [6.619, 8.79, 10.987], [3.546, 10.357, 8.621], [4.4, 5.447, 5.185], [0.38, 0.075, 6.745], [7.578, 3.397, 3.605], [8.253, 0.368, 6.085], [5.448, 2.326, 6.98], [0.304, 9.156, 1.518], [6.227, 5.908, 7.998], [8.448, 11.08, 2.153], [8.629, 5.007, 10.27], [4.503, 1.665, 1.187], [2.849, 10.103, 3.732]], "Nb": [[3.202, 7.585, 10.652], [5.837, 8.843, 5.959], [11.052, 11.3, 10.116], [7.417, 0.871, 9.912], [10.79, 2.368, 3.789], [10.973, 5.674, 1.238], [10.183, 5.66, 7.408], [6.013, 5.413, 1.116]], "O": [[10.645, 7.037, 8.548], [4.515, 4.113, 8.896], [7.154, 6.918, 1.433], [2.537, 8.474, 8.849], [0.858, 3.347, 4.156], [10.853, 4.321, 11.396], [5.778, 2.182, 2.962], [9.705, 3.271, 4.956], [3.941, 8.315, 5.323], [9.894, 6.361, 5.77], [8.355, 5.361, 8.105], [7.954, 0.902, 0.123], [7.007, 10.255, 6.309], [8.28, 7.582, 10.042], [7.396, 4.154, 1.39], [6.493, 4.961, 10.51], [2.75, 1.73, 2.336], [4.55, 6.705, 0.141], [0.875, 11.263, 8.934], [6.65, 7.238, 6.316], [10.474, 9.524, 10.144], [4.585, 0.85, 5.459], [4.917, 9.148, 7.597], [10.255, 6.808, 2.579], [6.126, 4.421, 6.537], [7.318, 11.397, 3.883], [2.245, 1.443, 11.416], [2.601, 6.002, 9.83], [9.252, 9.228, 2.863], [1.59, 1.81, 6.679], [3.503, 6.019, 7.175], [6.732, 9.936, 1.382], [11.521, 1.866, 1.857], [4.66, 3.705, 0.384], [6.913, 1.893, 5.3], [1.954, 8.117, 0.361], [2.32, 10.205, 6.756], [10.193, 4.182, 2.335], [2.396, 5.973, 4.432], [8.523, 2.869, 9.793], [5.837, 1.939, 10.049], [11.239, 0.768, 4.55], [1.638, 10.803, 2.074], [7.296, 1.158, 7.831], [0.324, 4.787, 6.54], [5.148, 5.335, 2.708], [10.803, 1.844, 7.445], [1.781, 3.663, 8.585], [9.446, 0.509, 9.316], [4.018, 8.89, 2.409], [11.268, 1.954, 10.239], [1.439, 8.334, 3.176], [4.425, 9.058, 10.39], [4.806, 11.195, 3.118], [1.152, 5.598, 1.726], [10.608, 4.005, 8.496], [6.277, 8.765, 4.023], [10.692, 7.023, 11.448], [8.921, 1.905, 2.851], [6.869, 10.665, 9.911], [0.03, 11.347, 0.32], [3.784, 3.469, 5.517]]}}, "structure_relaxed_by_dft": {"cubic_cell_side_angstrom": 11.474, "positions_angstrom": {"Al": [[5.702, 9.531, 2.636], [9.953, 7.834, 9.926], [1.298, 0.857, 1.324], [2.995, 4.852, 8.405], [9.877, 2.325, 8.871], [5.299, 3.469, 10.229], [0.446, 3.2, 7.321], [5.759, 0.772, 4.043]], "Bi": [[1.309, 3.282, 10.717], [3.028, 6.824, 2.304], [2.466, 7.954, 6.693], [2.609, 1.833, 4.622], [9.485, 2.532, 0.713], [0.445, 5.46, 4.344], [8.641, 7.414, 3.824], [6.585, 8.563, 10.982], [3.341, 10.363, 8.589], [4.525, 5.347, 5.066], [0.325, 0.08, 6.655], [7.433, 3.407, 3.507], [8.122, 0.304, 6.098], [5.321, 2.256, 6.9], [0.282, 9.046, 1.625], [6.055, 5.835, 8.006], [8.631, 10.895, 2.357], [8.597, 5.011, 10.135], [4.417, 1.573, 1.127], [2.943, 10.004, 3.678]], "Nb": [[3.081, 7.605, 10.543], [5.713, 8.744, 5.876], [11.022, 11.262, 10.026], [7.403, 0.756, 9.858], [10.658, 2.428, 3.741], [10.861, 5.649, 1.246], [10.056, 5.668, 7.267], [5.938, 5.32, 1.002]], "O": [[10.555, 6.967, 8.46], [4.442, 3.956, 8.805], [7.08, 6.75, 1.063], [2.222, 8.572, 8.946], [0.846, 3.377, 4.081], [10.752, 4.358, 11.274], [5.712, 2.158, 2.904], [9.587, 3.345, 4.907], [3.938, 8.263, 5.038], [9.747, 6.553, 5.635], [8.26, 5.381, 7.973], [8.168, 0.713, 0.138], [6.624, 10.272, 6.422], [8.212, 7.594, 9.883], [7.318, 3.99, 1.302], [6.417, 4.856, 10.341], [2.69, 1.719, 2.327], [4.438, 6.619, 0.117], [0.992, 11.273, 8.875], [6.584, 7.192, 6.32], [10.455, 9.492, 9.953], [4.484, 0.748, 5.307], [4.407, 8.781, 7.441], [10.327, 6.981, 2.595], [6.112, 4.311, 6.553], [7.3, 11.29, 3.922], [2.217, 1.399, 11.327], [2.601, 6.014, 9.647], [9.427, 9.323, 3.685], [1.541, 1.835, 6.631], [3.609, 5.893, 7.089], [7.011, 9.679, 1.464], [11.384, 1.917, 1.824], [4.549, 3.637, 0.337], [6.814, 1.848, 5.282], [1.885, 8.034, 0.444], [2.242, 10.212, 6.624], [10.03, 4.294, 2.359], [2.535, 5.873, 4.363], [8.445, 2.842, 9.796], [5.814, 1.803, 10.119], [11.117, 0.819, 4.505], [1.623, 10.719, 2.07], [7.229, 1.191, 7.853], [0.264, 4.817, 6.464], [5.153, 5.311, 2.674], [10.641, 1.889, 7.329], [1.691, 3.668, 8.528], [9.394, 0.488, 9.166], [4.14, 8.777, 2.284], [11.141, 1.973, 10.15], [1.527, 8.252, 3.213], [4.329, 9.019, 10.29], [4.894, 11.079, 2.945], [1.129, 5.495, 1.749], [10.421, 4.039, 8.402], [6.332, 8.705, 4.056], [10.555, 7.045, 11.382], [8.818, 1.879, 2.819], [6.833, 10.505, 9.846], [11.446, 11.27, 0.344], [3.839, 3.377, 5.405]]}}, "run_times": ["r²SCAN response to a field in our DFT code, 8 runs (98 to 103 atoms): 32 to 40 s each on one H100.", "r²SCAN+rVV10 relaxation in our DFT code, 4 runs (98 to 103 atoms): 79 to 239 s each on 8 vCPUs (AMD EPYC, Intel Xeon).", "r²SCAN+rVV10 force constants in our DFT code, along moves proposed by the learned potential PET-MAD-S 1.6, 4 runs (98 to 103 atoms): 169 to 536 s each on 8 vCPUs (AMD EPYC, Intel Xeon)."]}